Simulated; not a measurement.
{"material": "amorphous Si₁O₁.₇₁N₀.₁₉ on monolayer WS₂", "family": "amorphous insulators on monolayer channels", "design": {"channel": "WS2", "host": "Si", "guest": null, "share": 0.2, "nitrogen": 0.1}, "what": "one periodic stack of amorphous Si₁O₁.₇₁N₀.₁₉ and monolayer WS₂, with two interfaces", "formula": "W12H8N8O80S24Si44", "method": "A stack is periodic, with one perfect trigonal prismatic sheet of 12 formula units between the two faces of a film of the insulator. The film was melted and quenched alone by the learned potential PET-MAD, with every mass set to 25 u, and four hydrogens on each face, which extra anions balance (two H₂O in an oxide). Restraints kept it within 21 Å, the anions apart, and each hydrogen on an anion near its face. That potential, with D3's dispersion, laid the sheet on the film and set the stack's height. Then r²SCAN+rVV10 relaxed its atoms for up to about eight steps at Γ, and r²SCAN at one other k-point lined up the sheet and the film's middle by the potentials at their atoms. The insulator's edges are medians over 6 cells of the glass alone, which PET-MAD quenched and r²SCAN relaxed. They are from PBE0 with 1/ε∞ of exact exchange, in one snapshot of PET-MAD's zero-point and 300 K vibrations. The sheet is cut from the 2H crystal, as r²SCAN+rVV10 relaxes that. Its edges are the free sheet's in HSE06, each moved as spin–orbit coupling moves r²SCAN's. The code is our DFT code, but for the crystal, the spin–orbit shifts and the glass's ε∞, which are VASP's.", "check_against_measurements": {"summary": "This method failed its check, against 20 barriers for holes by photoemission on MoS₂ and WS₂ of one or more layers. A change of insulator was 1.31 eV off (root mean square), where 0.5 was allowed and predicting no change gives 1.28. The values were 1.0 eV off, and the worst, one each of TiO₂ and ZnO, 2.5 eV. Three changes of channel on silica were 0.95 eV off, against 0.57. Six conduction edges by internal photoemission were from 0.4 eV too low to 1.4 eV too high. These figures are from before hydrogen was tethered to the anions in the melt. The channel's gap, which the barrier for electrons subtracts, is unchecked, as are the density, the permittivity and the bonds.", "properties": {}}, "caveats": ["The barriers rest on the dipoles of the film's faces, which the potential and the assumed amount of hydrogen set, and the standard errors leave that out. The potential feels no long-range field, and nothing keeps a film unpolarised. So a stack's barriers are for the film's middle, between faces whose own can differ by 2 eV. An insulator that is grown on a sheet may meet it quite differently, and its screening of the sheet's gap isn't included.", "A stack has a gap if r²SCAN gives it over 0.3 eV at its one k-point. The others are averaged in, and the mean is unsound if they are the majority.", "By our own rule, a cell is partly crystallised if its cations' strongest Bragg peak is over half a perfect crystal's. Glassy ones have 0.15 to 0.4 of it, and some lie between.", "The hybrid's gaps of these glasses can miss those of real films by about 2 eV either way. Silica's is 9.9 eV against a measured 8.9 (Afanas'ev and Stesmans, 2000).", "The quick quench leaves defects in some films, such as molecules of water, or silicon with under four anions."], "against_photoemission": "This very pair wasn't compared. In the check's SiO₂ on monolayer WS₂, the barrier for holes is 0.97 eV above one group's measured value. In the check's SiO₂ on multilayer WS₂, the insulator's conduction edge over the channel's valence edge is 0.59 eV above one group's measured value, and the barrier for holes is 0.85 eV above one group's measured value. Nitrogen moves the valence edge, and this design may miss by another amount.", "this_stack": {"electron_barrier_ev": 3.092, "hole_barrier_ev": 3.364, "r2scan_gap_at_one_k_point_ev": 2.487}, "mean_of_all_stacks": {"electron_barrier_ev": 2.929, "hole_barrier_ev": 3.527, "percent_with_a_gap": 87.5}, "partly_crystallised": false, "strongest_bragg_peak_of_the_cations": 0.227, "closest_pair_across_without_hydrogen": {"atoms": "S–O", "angstrom": 2.97}, "hydrogens_on_no_anion": 0, "oxygens_with_two_or_more_hydrogens": 0, "silicons_with_under_four_anions": 4, "quench_ps": 13.8, "structure_from_learned_potential": {"lattice_angstrom": [[10.97, 0.0, 0.0], [-5.485, 9.5, 0.0], [0.0, 0.0, 28.064]], "sites_fractional": [["W", 0.185, 0.6688, 0.0544], ["S", 0.8502, 0.3347, 0.999], ["S", 0.851, 0.335, 0.1104], ["W", 0.3507, 0.0013, 0.0548], ["S", 0.0172, 0.6685, 0.9996], ["S", 0.0184, 0.6691, 0.1101], ["W", 0.184, 0.1681, 0.0552], ["S", 0.8523, 0.8358, 0.9985], ["S", 0.8507, 0.8353, 0.11], ["W", 0.3519, 0.5019, 0.0542], ["S", 0.0189, 0.1686, 0.9989], ["S", 0.0171, 0.1683, 0.1103], ["W", 0.5175, 0.8344, 0.0539], ["S", 0.1847, 0.5018, 0.9987], ["S", 0.1844, 0.5016, 0.1094], ["W", 0.5185, 0.3351, 0.055], ["S", 0.1845, 0.0025, 0.9993], ["S", 0.184, 0.0018, 0.1107], ["W", 0.6854, 0.6684, 0.0538], ["S", 0.3515, 0.3339, 0.9998], ["S", 0.3512, 0.336, 0.1105], ["W", 0.8512, 0.0017, 0.0543], ["S", 0.5177, 0.6678, 0.998], ["S", 0.5199, 0.6689, 0.1087], ["W", 0.6842, 0.1682, 0.0547], ["S", 0.3509, 0.8353, 0.9986], ["S", 0.3514, 0.8344, 0.1098], ["W", 0.8501, 0.501, 0.0548], ["S", 0.5174, 0.1682, 0.9993], ["S", 0.5173, 0.1682, 0.1105], ["W", 0.0177, 0.8358, 0.0548], ["S", 0.6841, 0.5004, 0.9989], ["S", 0.6844, 0.5028, 0.1104], ["W", 0.017, 0.3343, 0.0544], ["S", 0.6842, 0.0019, 0.9986], ["S", 0.6833, 0.0001, 0.1096], ["O", 0.8238, 0.724, 0.328], ["Si", 0.4978, 0.4205, 0.7551], ["O", 0.2441, 0.7462, 0.4044], ["O", 0.1131, 0.8687, 0.4438], ["Si", 0.5676, 0.251, 0.4766], ["Si", 0.2102, 0.8008, 0.4536], ["O", 0.1064, 0.3065, 0.7265], ["O", 0.2596, 0.6204, 0.283], ["O", 0.6732, 0.0862, 0.3067], ["N", 0.236, 0.7463, 0.6189], ["O", 0.2076, 0.5214, 0.4511], ["O", 0.7756, 0.6309, 0.5507], ["O", 0.6515, 0.4107, 0.499], ["O", 0.8048, 0.997, 0.641], ["O", 0.3983, 0.5807, 0.8508], ["Si", 0.0495, 0.7298, 0.8521], ["O", 0.8913, 0.6267, 0.7238], ["O", 0.4436, 0.0482, 0.5802], ["Si", 0.1009, 0.2506, 0.6729], ["O", 0.5262, 0.0949, 0.6765], ["O", 0.617, 0.1302, 0.4784], ["O", 0.0435, 0.0991, 0.3128], ["O", 0.2967, 0.1704, 0.5892], ["Si", 0.7198, 0.6243, 0.3693], ["Si", 0.9103, 0.9391, 0.6536], ["Si", 0.7871, 0.2556, 0.3096], ["Si", 0.5446, 0.0467, 0.6225], ["Si", 0.0522, 0.2448, 0.3313], ["O", 0.3117, 0.3346, 0.893], ["Si", 0.2519, 0.7167, 0.776], ["O", 0.5573, 0.3302, 0.8978], ["Si", 0.0953, 0.3776, 0.7764], ["O", 0.7887, 0.5619, 0.4078], ["Si", 0.0703, 0.0549, 0.2607], ["Si", 0.5809, 0.2555, 0.6919], ["O", 0.7022, 0.3616, 0.8201], ["O", 0.5361, 0.3149, 0.6468], ["Si", 0.3349, 0.4137, 0.8416], ["O", 0.6628, 0.7925, 0.8413], ["O", 0.9414, 0.2704, 0.3004], ["O", 0.1545, 0.7754, 0.8977], ["Si", 0.3829, 0.7379, 0.6188], ["Si", 0.7974, 0.7008, 0.7337], ["O", 0.2123, 0.3229, 0.5464], ["O", 0.5067, 0.8551, 0.2551], ["O", 0.2118, 0.3634, 0.3168], ["Si", 0.56, 0.7431, 0.5374], ["N", 0.9313, 0.3291, 0.7931], ["N", 0.8465, 0.9729, 0.4255], ["O", 0.1925, 0.9716, 0.5282], ["Si", 0.3399, 0.0884, 0.5513], ["Si", 0.6032, 0.473, 0.6271], ["Si", 0.2259, 0.5924, 0.3985], ["O", 0.2354, 0.7585, 0.7209], ["O", 0.4578, 0.5905, 0.282], ["O", 0.5656, 0.8996, 0.4201], ["Si", 0.8505, 0.1467, 0.6164], ["N", 0.4634, 0.3916, 0.8144], ["O", 0.7549, 0.0583, 0.2222], ["O", 0.5638, 0.621, 0.5033], ["O", 0.358, 0.6327, 0.6672], ["O", 0.4139, 0.7808, 0.7971], ["O", 0.7093, 0.1556, 0.6083], ["O", 0.617, 0.4618, 0.3483], ["O", 0.0538, 0.4328, 0.5337], ["O", 0.6455, 0.7095, 0.3925], ["O", 0.5605, 0.8712, 0.5093], ["O", 0.0803, 0.5016, 0.3685], ["O", 0.7162, 0.6757, 0.2385], ["Si", 0.6201, 0.5204, 0.5284], ["O", 0.8375, 0.7857, 0.7827], ["O", 0.5484, 0.5628, 0.6571], ["O", 0.4859, 0.8366, 0.8881], ["O", 0.7389, 0.8886, 0.2937], ["O", 0.8304, 0.8162, 0.6931], ["Si", 0.6916, 0.3988, 0.3855], ["Si", 0.9481, 0.3669, 0.3949], ["O", 0.7724, 0.5406, 0.6386], ["Si", 0.0513, 0.2825, 0.5336], ["O", 0.0155, 0.545, 0.6706], ["O", 0.1602, 0.7694, 0.8077], ["O", 0.1116, 0.0955, 0.455], ["O", 0.9375, 0.866, 0.6072], ["Si", 0.4048, 0.6876, 0.2513], ["O", 0.9901, 0.2214, 0.4818], ["Si", 0.3865, 0.5017, 0.6747], ["O", 0.9741, 0.2678, 0.649], ["Si", 0.8675, 0.4138, 0.8182], ["O", 0.1757, 0.1475, 0.2233], ["O", 0.7019, 0.5825, 0.8556], ["O", 0.421, 0.1846, 0.505], ["O", 0.9437, 0.7959, 0.8598], ["O", 0.0551, 0.0821, 0.6709], ["O", 0.3789, 0.6494, 0.1956], ["O", 0.9351, 0.8783, 0.5112], ["O", 0.9608, 0.89, 0.255], ["N", 0.5055, 0.4402, 0.5751], ["O", 0.3835, 0.4522, 0.7297], ["N", 0.2651, 0.356, 0.6434], ["Si", 0.1713, 0.6822, 0.6704], ["O", 0.5702, 0.2838, 0.4201], ["Si", 0.806, 0.7904, 0.2789], ["Si", 0.5304, 0.9593, 0.4699], ["O", 0.7522, 0.3405, 0.2699], ["O", 0.9374, 0.42, 0.4483], ["Si", 0.3142, 0.5298, 0.3154], ["O", 0.3664, 0.9131, 0.4728], ["N", 0.0046, 0.2416, 0.3897], ["O", 0.1848, 0.5495, 0.7726], ["O", 0.6441, 0.5649, 0.744], ["O", 0.1189, 0.6722, 0.4907], ["O", 0.9337, 0.1623, 0.5672], ["N", 0.7937, 0.3288, 0.3648], ["Si", 0.6045, 0.4145, 0.848], ["O", 0.5216, 0.8908, 0.6273], ["O", 0.7094, 0.8196, 0.5647], ["Si", 0.32, 0.3272, 0.5875], ["Si", 0.9863, 0.1271, 0.4368], ["Si", 0.0754, 0.5099, 0.4831], ["O", 0.9488, 0.558, 0.8478], ["O", 0.7521, 0.3504, 0.699], ["Si", 0.6906, 0.8641, 0.4123], ["Si", 0.6671, 0.9713, 0.2691], ["O", 0.1856, 0.3419, 0.815], ["O", 0.3516, 0.5916, 0.3691], ["Si", 0.4934, 0.7493, 0.8426], ["Si", 0.783, 0.7425, 0.8367], ["Si", 0.0871, 0.9576, 0.4847], ["O", 0.5042, 0.2828, 0.7366], ["Si", 0.8568, 0.5114, 0.6816], ["O", 0.4248, 0.6728, 0.5731], ["Si", 0.8464, 0.8012, 0.5586], ["H", 0.3189, 0.5513, 0.188], ["H", 0.6258, 0.601, 0.2494], ["H", 0.7258, 0.0201, 0.1904], ["H", 0.7495, 0.3121, 0.2373], ["H", 0.4654, 0.3114, 0.9086], ["H", 0.1124, 0.7618, 0.929], ["H", 0.2383, 0.3278, 0.9135], ["H", 0.3975, 0.8344, 0.8927]]}, "structure_after_r2scan": {"lattice_angstrom": [[10.97, 0.0, 0.0], [-5.485, 9.5, 0.0], [0.0, 0.0, 28.064]], "sites_fractional": [["W", 0.1972, 0.6534, 0.0556], ["S", 0.8628, 0.3194, 0.9996], ["S", 0.863, 0.3187, 0.1116], ["W", 0.3633, 0.9865, 0.0555], ["S", 0.0292, 0.6525, 0.0005], ["S", 0.0304, 0.653, 0.1117], ["W", 0.1965, 0.1529, 0.0561], ["S", 0.8641, 0.8196, 0.9995], ["S", 0.8632, 0.8198, 0.1116], ["W", 0.3643, 0.4863, 0.0554], ["S", 0.0308, 0.153, 0.9995], ["S", 0.0293, 0.1525, 0.1116], ["W", 0.5295, 0.8187, 0.0551], ["S", 0.1969, 0.486, 0.9996], ["S", 0.1958, 0.4849, 0.1107], ["W", 0.5306, 0.3196, 0.056], ["S", 0.1965, 0.9868, 0.9998], ["S", 0.197, 0.9866, 0.1119], ["W", 0.6974, 0.653, 0.0553], ["S", 0.3641, 0.3188, 0.0004], ["S", 0.3636, 0.3199, 0.1119], ["W", 0.8638, 0.9862, 0.0553], ["S", 0.5304, 0.6524, 0.9991], ["S", 0.5318, 0.6532, 0.1108], ["W", 0.6965, 0.1528, 0.0554], ["S", 0.363, 0.8198, 0.9994], ["S", 0.3638, 0.8208, 0.111], ["W", 0.8628, 0.4856, 0.0559], ["S", 0.53, 0.1531, 0.9997], ["S", 0.5301, 0.1525, 0.1117], ["W", 0.0302, 0.8202, 0.056], ["S", 0.697, 0.4858, 0.9998], ["S", 0.697, 0.4868, 0.1118], ["W", 0.0292, 0.3185, 0.0554], ["S", 0.6967, 0.9861, 0.9994], ["S", 0.6961, 0.9851, 0.1109], ["O", 0.8222, 0.7272, 0.3287], ["Si", 0.4966, 0.4242, 0.7544], ["O", 0.2422, 0.7508, 0.4049], ["O", 0.1104, 0.8728, 0.4437], ["Si", 0.5656, 0.2561, 0.477], ["Si", 0.2086, 0.8063, 0.4539], ["O", 0.1062, 0.3126, 0.7257], ["O", 0.2534, 0.6279, 0.2833], ["O", 0.6688, 0.0921, 0.3072], ["N", 0.2351, 0.7512, 0.6183], ["O", 0.2038, 0.5242, 0.451], ["O", 0.773, 0.6365, 0.5508], ["O", 0.6512, 0.4156, 0.4995], ["O", 0.8025, 0.0008, 0.6411], ["O", 0.3957, 0.584, 0.8503], ["Si", 0.0481, 0.7327, 0.8511], ["O", 0.8917, 0.6294, 0.7232], ["O", 0.4421, 0.0523, 0.5797], ["Si", 0.0998, 0.2554, 0.6723], ["O", 0.525, 0.0989, 0.6757], ["O", 0.6158, 0.1359, 0.4784], ["O", 0.0327, 0.1047, 0.3116], ["O", 0.2938, 0.1737, 0.5893], ["Si", 0.7164, 0.6288, 0.3699], ["Si", 0.9089, 0.9437, 0.6535], ["Si", 0.7807, 0.2619, 0.3101], ["Si", 0.5436, 0.0507, 0.6219], ["Si", 0.0451, 0.2512, 0.3307], ["O", 0.3093, 0.3376, 0.8925], ["Si", 0.2504, 0.72, 0.7754], ["O", 0.5554, 0.333, 0.8973], ["Si", 0.0937, 0.3811, 0.776], ["O", 0.7849, 0.567, 0.4088], ["Si", 0.0537, 0.0608, 0.2587], ["Si", 0.5792, 0.2594, 0.6914], ["O", 0.6999, 0.3634, 0.8197], ["O", 0.5346, 0.3198, 0.6465], ["Si", 0.3336, 0.4174, 0.8411], ["O", 0.6611, 0.7934, 0.8401], ["O", 0.9359, 0.2805, 0.3004], ["O", 0.1511, 0.7734, 0.897], ["Si", 0.3811, 0.7426, 0.6178], ["Si", 0.7973, 0.7032, 0.733], ["O", 0.2099, 0.3244, 0.5454], ["O", 0.503, 0.8614, 0.2562], ["O", 0.2049, 0.3689, 0.316], ["Si", 0.5578, 0.7475, 0.5367], ["N", 0.9285, 0.3281, 0.793], ["N", 0.8475, 0.9749, 0.4239], ["O", 0.1909, 0.9759, 0.5276], ["Si", 0.3375, 0.0924, 0.5513], ["Si", 0.6017, 0.4777, 0.6266], ["Si", 0.2217, 0.5963, 0.3986], ["O", 0.2333, 0.7614, 0.7202], ["O", 0.4502, 0.5956, 0.2813], ["O", 0.5667, 0.9086, 0.4193], ["Si", 0.8491, 0.1501, 0.616], ["N", 0.4625, 0.396, 0.8137], ["O", 0.7614, 0.0537, 0.2258], ["O", 0.5622, 0.6255, 0.5028], ["O", 0.3547, 0.6366, 0.6665], ["O", 0.4123, 0.7826, 0.796], ["O", 0.7084, 0.1599, 0.6074], ["O", 0.6129, 0.4666, 0.349], ["O", 0.0516, 0.4353, 0.5337], ["O", 0.6404, 0.7132, 0.3923], ["O", 0.5561, 0.874, 0.5082], ["O", 0.0752, 0.5075, 0.3691], ["O", 0.7049, 0.6798, 0.2405], ["Si", 0.6181, 0.5253, 0.5282], ["O", 0.8364, 0.7867, 0.7821], ["O", 0.5466, 0.5685, 0.656], ["O", 0.4874, 0.8411, 0.8868], ["O", 0.727, 0.8867, 0.2991], ["O", 0.8314, 0.8195, 0.6925], ["Si", 0.6874, 0.404, 0.3862], ["Si", 0.9438, 0.3722, 0.3956], ["O", 0.7711, 0.5453, 0.6382], ["Si", 0.0488, 0.2848, 0.533], ["O", 0.0149, 0.5474, 0.67], ["O", 0.1602, 0.7742, 0.8071], ["O", 0.1108, 0.1018, 0.4548], ["O", 0.9356, 0.8722, 0.6064], ["Si", 0.398, 0.6946, 0.2512], ["O", 0.9856, 0.2234, 0.4814], ["Si", 0.385, 0.5063, 0.674], ["O", 0.9724, 0.2718, 0.6484], ["Si", 0.865, 0.4152, 0.8169], ["O", 0.1549, 0.1536, 0.2204], ["O", 0.7017, 0.5848, 0.8553], ["O", 0.419, 0.1897, 0.5052], ["O", 0.943, 0.799, 0.8592], ["O", 0.0534, 0.0867, 0.6706], ["O", 0.3725, 0.6598, 0.1954], ["O", 0.9333, 0.8839, 0.5108], ["O", 0.947, 0.8953, 0.2545], ["N", 0.5035, 0.4438, 0.5747], ["O", 0.3832, 0.4573, 0.729], ["N", 0.2636, 0.3605, 0.6427], ["Si", 0.1714, 0.6842, 0.6696], ["O", 0.5654, 0.2893, 0.4207], ["Si", 0.7973, 0.7934, 0.2808], ["Si", 0.529, 0.9652, 0.4692], ["O", 0.7411, 0.3468, 0.2721], ["O", 0.9341, 0.4254, 0.4491], ["Si", 0.3073, 0.5353, 0.3148], ["O", 0.3654, 0.9207, 0.472], ["N", 0.0, 0.2469, 0.3895], ["O", 0.1811, 0.5525, 0.772], ["O", 0.6441, 0.5665, 0.7427], ["O", 0.1193, 0.6776, 0.4912], ["O", 0.9328, 0.1643, 0.5671], ["N", 0.7892, 0.3341, 0.3656], ["Si", 0.6029, 0.417, 0.8476], ["O", 0.5212, 0.8949, 0.6262], ["O", 0.7076, 0.8264, 0.5637], ["Si", 0.3182, 0.3311, 0.5868], ["Si", 0.9839, 0.1311, 0.436], ["Si", 0.0731, 0.5143, 0.4836], ["O", 0.9468, 0.5614, 0.8452], ["O", 0.7506, 0.354, 0.6981], ["Si", 0.6899, 0.8706, 0.4107], ["Si", 0.6632, 0.9731, 0.2718], ["O", 0.1849, 0.3453, 0.814], ["O", 0.3463, 0.5956, 0.3687], ["Si", 0.4925, 0.7521, 0.8416], ["Si", 0.782, 0.7448, 0.8362], ["Si", 0.0852, 0.9631, 0.4842], ["O", 0.5021, 0.2856, 0.7361], ["Si", 0.8562, 0.5148, 0.6808], ["O", 0.4231, 0.6762, 0.5724], ["Si", 0.8443, 0.8071, 0.558], ["H", 0.3001, 0.5664, 0.1864], ["H", 0.6124, 0.6074, 0.2509], ["H", 0.7327, 0.0157, 0.1941], ["H", 0.721, 0.3143, 0.2398], ["H", 0.4633, 0.3132, 0.9083], ["H", 0.1084, 0.7599, 0.928], ["H", 0.2247, 0.3134, 0.9099], ["H", 0.4011, 0.843, 0.8913]]}, "definitions": "The barrier for holes is the channel's valence edge less the insulator's, and that for electrons is the insulator's conduction edge less the channel's. By our own rule, the glass's valence edge passes over one filled level for every 20 anions, which in oxides usually puts it 0.2 to 0.7 eV under the highest, and with nitrogen can put it further. Its conduction edge passes over up to as many empty levels that are spread over fewer than ten atoms.", "run_times": ["r²SCAN and HSE06 on the channel in our DFT code, 2 runs (3 to 12 atoms): 22 to 28 s each on 16 vCPUs (AMD EPYC, Intel Xeon).", "melt, quench and vibrations of the glass with PET-MAD, 6 runs (119 atoms): 1,652 to 2,579 s each on 4 vCPUs (AMD EPYC).", "r²SCAN relaxation of the glass in our DFT code, 6 runs (119 atoms): 101 to 241 s each on 16 vCPUs (AMD EPYC, Intel Xeon).", "levels of the glass in our DFT code, once with HSE06 and twice with dielectric-dependent PBE0, 6 runs (119 atoms): 208 to 285 s each on 16 vCPUs (AMD EPYC).", "melt and quench of the film with PET-MAD, 16 runs (140 atoms): 854 to 2,602 s each on 4 vCPUs (AMD EPYC, Intel Xeon).", "relaxation of the sheet on the film with PET-MAD and D3, 16 runs (176 atoms): 297 to 1,273 s each on 4 vCPUs (AMD EPYC, Intel Xeon).", "r²SCAN+rVV10 relaxation of the stack in our DFT code, 16 runs (176 atoms): 55 to 198 s each on 16 vCPUs (AMD EPYC)."]}